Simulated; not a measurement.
{"formula": "Li2Zr2CoIrSn2", "space_group": "P-4m2", "property": "spin–orbit splittings at the band edges", "method": {"name": "r²SCAN with spin–orbit coupling", "program": "our DFT code", "known_error": "In our tests on 11 semiconductors with no atom heavier than tellurium, r²SCAN's split-off energies were typically 5% under the measured ones (in Carrier and Wei, arXiv:cond-mat/0403409), while its gaps are usually too narrow, and its spin splittings have had only one test against measurement (Sakano et al., arXiv:1205.3005)."}, "notes": ["The bands, and so the gap, were made self-consistent with spin–orbit coupling, with no atom moved.", "Coordinates of k are in the reciprocal axes of the conventional cell.", "The remaining notes are on the crystal's structure and ground state.", "r²SCAN puts the magnetic metals Cr, Fe and Co too low in energy beside many of their compounds, so one that has been made can seem unstable, most of all where that element is among its competing phases.", "In an intermetallic compound, boride, carbide or silicide of a transition metal, the gap in r²SCAN can be too wide as well as too narrow."], "values": {"r²SCAN_gap_without_the_coupling_eV": 1.03, "r²SCAN_gap_with_the_coupling_eV": 1.02, "valence_top_at": "near k = (0.5, 0, 0.49)", "conduction_bottom_at": "near k = (0.46, 0.46, 0)", "valence_spin_splitting_meV": 0, "valence_spin_splitting_coefficient_α_eV_Å": 0.05, "conduction_spin_splitting_meV": 28, "conduction_spin_splitting_coefficient_α_eV_Å": 0.17}, "structure": {"cell": {"a": 4.494, "c": 6.391}, "sites": [["Li", "1a", 0, 0, 0], ["Li", "1c", 0.5, 0.5, 0.5], ["Zr", "2g", 0, 0.5, 0.2434], ["Co", "1b", 0.5, 0.5, 0], ["Ir", "1d", 0, 0, 0.5], ["Sn", "2g", 0, 0.5, 0.7589]], "relaxed_in": "r²SCAN", "starting_structure": "a calculated one from the Open Quantum Materials Database"}, "ground_state": {"method": "r²SCAN", "program": "our DFT code", "energy_above_hull_meV_per_atom": 8, "magnetic_order": "none"}, "repeats": [{"of": "a study of the band edges with spin–orbit coupling", "report": ["VASP calculated the crystal again in r²SCAN with spin–orbit coupling, self-consistently and with no atom moved. VASP's levels were taken at the k-points of our DFT code's edges. The bands without the coupling are our DFT code's, and so is the finding of which levels have opposed spins.", "Band gap with the coupling: 1.01 eV, indirect, from a point near k = (0.5, 0, 0.49) to a point near k = (0.46, 0.46, 0). Here k is in the reciprocal axes of the conventional cell.", "Without the coupling, neither edge is a threefold level that lies clear of the other bands, so no split-off energy is given.", "Spins at the valence edge: the band's two branches lie 1.2 meV apart. The edge lies 0.010 Å⁻¹ from R, where time reversal makes them meet, and under 1 meV higher than the band there. Near R they part by 2αk, with a linear coefficient α of 0.32 eV Å roughly along [1 3 −1], 0.25 roughly along [3 −1 −1], and 0.22 at right angles to both.", "Spins at the conduction edge: the band's two branches lie 31 meV apart. The edge lies 0.082 Å⁻¹ from M, where time reversal makes them meet, and 9.0 meV lower than the band there. Near M they part by 2αk, with a linear coefficient α of 1.00 eV Å roughly along [3 −2 1], 0.90 roughly along [0 3 2], and 0.55 at right angles to both."]}], "notes_on_the_results": {"notes": ["Without the coupling, neither edge is a threefold level that lies clear of the other bands, so no split-off energy is given.", "Spins at the valence edge: the band's two branches lie within 1 meV of each other. Near R they part by 2αk, with a linear coefficient α of 0.05 eV Å along [0 1 0], under 0.05 along [1 0 0], and next to nothing at right angles to both. The spins turn the opposite way to k as k goes round the point, in Dresselhaus's pattern. Their component along any one axis makes up at most 79% of their squared length, with each direction of k weighted by its splitting squared. The points that are equivalent to it, or nearly, have other axes, and over them all the share is 50%. Rashba's pattern makes up 9% of the spins' squared length, with the same weights.", "Spins at the conduction edge: the band's two branches lie 28 meV apart. The edge lies 0.082 Å⁻¹ from M, where time reversal makes them meet, and 8.0 meV lower than the band there. Near M they part by 2αk, with a linear coefficient α of 0.17 eV Å across [0 0 1] and next to nothing along it. The spins turn the opposite way to k as k goes round the point, in Dresselhaus's pattern. Their component along any one axis makes up at most 50% of their squared length, with each direction of k weighted by its splitting squared. Rashba's pattern makes up 0% of the spins' squared length, with the same weights."]}, "run_times": {"this_property": ["Our DFT code, r²SCAN+SOC single point with band energies (8 atoms, 64 k-points, with a search for the band edges over many further k-points): 9 s on 16 vCPUs (AMD EPYC)."]}}